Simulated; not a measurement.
{"formula": "Y3Ag4", "space_group": "I4/mmm", "property": "a calculation that gave no result", "of": {"calculation": "magnetocrystalline anisotropy", "settings": {"functional": "r2SCAN", "self-consistent": false}}, "method": {"name": "magnetocrystalline anisotropy, for the crystal as relaxed in r²SCAN", "program": "dft"}, "notes": ["The remaining notes are on the crystal's structure and ground state.", "r²SCAN can give a metal moments that are too large, or that the real one lacks, and can choose the wrong order."], "caution": "The crystal's structure or ground state is in some doubt; see the notes after the results.", "structure": {"cell": {"a": 3.733, "c": 23.147}, "sites": [["Y", "2a", 0, 0, 0], ["Y", "4e", 0, 0, 0.301], ["Ag", "4e", 0, 0, 0.1317], ["Ag", "4e", 0, 0, 0.4326]], "relaxed_in": "r²SCAN", "starting_structure": "a calculated one from the Alexandria database"}, "ground_state": {"method": "r²SCAN", "program": "dft", "energy_above_hull_meV_per_atom": 56, "magnetic_order": "antiferromagnetic", "kind_of_order_is_decided_in_this_method": false}, "notes_on_the_results": {"notes": ["The anisotropy is not settled, since the spins' response to spin–orbit coupling could not be solved.", "The remaining notes are on the crystal's structure and ground state.", "The magnetic order is undecided, since the lowest states are too close to rank with confidence."]}, "run_times": {"this_calculation": ["r²SCAN single point with force-theorem magnetic anisotropy, stopped by an error (14 atoms, 162 k-points, spin-polarised): 56 s on 16 vCPUs (AMD EPYC)."]}}